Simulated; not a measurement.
{"formula": "MnGe2F6", "space_group": "C2/c", "property": "refractive index and optical absorption", "method": {"name": "r²SCAN+U+rVV10 by independent particles, moved to HSE06's gap, without excitons, local fields, phonons or spin–orbit coupling", "program": "dft", "known_error": "We have no test on magnets, and in our tests on 54 other crystals with direct gaps over 1.2 eV, it missed the refractive index measured below the gap by 3% on average."}, "notes": ["In a magnet one shift for all transitions is crude, and those within an ion's own shell, which colour many such crystals, are missing. Local fields would lower the index and the absorption most for light polarised perpendicular to its chains.", "The onsets share the error of HSE06's gap. We have no test on such salts of divalent manganese, and in our tests on ten ionic halides without moments, to which it gave 4 to 6 eV, HSE06 was 1.1 to 2.6 eV narrower than the measured band gap.", "Coordinates of k are in the reciprocal axes of the conventional cell.", "The remaining notes are on the crystal's structure and ground state.", "In our tests on five chlorides and bromides, the gap in r²SCAN with a U was up to 1.5 eV too narrow. We have tested no fluoride, whose gap may be several eV too narrow.", "r²SCAN+U+rVV10 can choose the wrong magnetic order, or give one to a crystal that really has none."], "caution": "The crystal's structure or ground state is in some doubt; see the notes after the results.", "values": {"refractive_index_at_long_wavelengths": 1.64, "electronic_permittivity": 2.69, "refractive_index_at_589_nm": 1.67, "refractive_index_at_589_nm_by_polarisation": {"along b": 1.63, "nearly perpendicular to the ab plane": 1.64, "at 7° from a": 1.74}, "birefringence_at_long_wavelengths": 0.094, "birefringence_at_589_nm": 0.113, "abbe_number": 29, "onset_of_direct_absorption_at_1_per_μm_eV": 5.08, "onset_above_band_gap_eV": 0.28, "onset_of_direct_absorption_at_10_per_μm_eV": 5.49, "direct_absorption_at_589_nm_per_μm": 0, "efficiency_of_an_ideal_solar_cell_0.5_μm_thick_by_direct_absorption_percent": 0.0}, "structure": {"cell": {"a": 10.604, "b": 8.839, "c": 8.256, "beta": 133.3}, "sites": [["Mn", "4e", 0, -0.0613, 0.25], ["Ge", "8f", 0.1833, 0.4144, 0.2997], ["F", "8f", 0.1113, 0.1303, 0.6283], ["F", "8f", 0.1904, 0.1217, 0.3971], ["F", "8f", 0.2673, 0.3886, 0.9139]], "relaxed_in": "r²SCAN+U+rVV10 (U = 1.7 eV on Mn)", "starting_structure": "a calculated one from the Alexandria database"}, "ground_state": {"method": "r²SCAN+U+rVV10", "program": "dft", "energy_above_hull_meV_per_atom": 113, "magnetic_order": "antiferromagnetic"}, "notes_on_the_results": {"notes": ["Every transition is moved up by 0.81 eV, which makes the least direct gap 5.04 eV, as in HSE06. The band gap in HSE06 is 4.79 eV, and without phonons nothing is absorbed between the two.", "The transition across r²SCAN+U+rVV10's least direct gap, at a point near k = (0, 0.56, 0), is weak: its Kane energy 2|p|²/m is 0.33 eV, as a mean over polarisations. The first transition at that point whose mean Kane energy is 1 eV or more lies 0.62 eV higher.", "Some polarisation reaches 1 per μm at 5.04 eV, and at 5.62 eV all of them do, a spread of 0.58 eV. The first polarisation lies along a and the last at 60° from c, 73° apart.", "Up to 12 eV, the mean ε₂, smoothed by 0.1 eV, has peaks of 4.3 at 6.0 eV, 2.2 at 7.0 eV and 2.0 at 11.0 eV.", "The remaining notes are on the crystal's structure and ground state.", "The crystal's relaxation moved far from the starting structure.", "Started from a learned potential's guess instead, DFT relaxes the crystal into another form, with space group C2/c and 17.07 Å³ per atom, which is 22 meV per atom lower.", "Another structure of this formula, one built by analogy with a form of MnGe₂O₆, in space group P2_1/c, lies 56 meV per atom below the crystal."]}, "run_times": {"this_property": ["HSE06 single point with band energies (18 atoms, 3×3×3 k-mesh, bands at 6 k-points, spin-polarised): 51 s on 16 vCPUs (AMD EPYC).", "r²SCAN+U+rVV10 single point with independent-particle optics (18 atoms, 144 k-points, 72-point k-mesh for the optics, 154 bands, k·p interpolation between the k-points, spin-polarised): 80 s on 16 vCPUs (AMD EPYC).", "r²SCAN+U+rVV10 single point with independent-particle optics (18 atoms, 144 k-points, 1 k-point for the optics, 43 empty bands, spin-polarised): 79 s on 16 vCPUs (AMD EPYC).", "Together these used 56 vCPU-minutes."]}}